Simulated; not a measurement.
{"formula": "KYbW2O8", "space_group": "C2/c", "property": "relaxed structure and ground state", "method": {"name": "vdW-DF2", "program": "VASP 6.6.1", "in_general": "The crystal is relaxed with density functional theory in VASP, a plane-wave PAW code, using vdW-DF2, a nonlocal van der Waals functional, with spin. DFT starts from a learned potential's guess (PET-MAD or PET-OMat) where that lies near the starting structure, and from the starting structure too where the guess goes far. A few collinear magnetic orders are tried wherever a moment survives, and the relaxation keeps the starting symmetry unless such an order lowers it. All this is at 0 K, for perfectly ordered crystals, without zero-point energy, spin–orbit coupling or a Hubbard U. VASP gives the energies, forces and stresses, and our own optimiser moves the atoms and the cell, with the stress corrected for the finite cutoff."}, "notes": ["Yb's 4f electrons are in the valence. Functionals often place such levels poorly, and we haven't tested vdW-DF2 on them."], "caution": "Some of these results are doubtful; see the notes after them.", "structure": {"cell": {"a": 11.014, "b": 10.523, "c": 7.746, "beta": 131.47}, "sites": [["K", "4e", 0, 0.2035, 0.25], ["Yb", "4e", 0, 0.7739, 0.25], ["W", "8f", 0.1976, 0.5033, 0.7371], ["O", "8f", 0.0217, 0.3916, 0.9659], ["O", "8f", 0.1289, 0.0876, 0.689], ["O", "8f", 0.1929, 0.4222, 0.4442], ["O", "8f", 0.2178, 0.1536, 0.1201]], "relaxed_in": "vdW-DF2", "starting_structure": "a calculated one from the Materials Project", "before_relaxation": {"space_group": "C2/c", "cell": {"a": 11.215, "b": 10.847, "c": 7.488, "beta": 131.01}, "sites": [["K", "4e", 0, 0.2136, 0.25], ["Yb", "4e", 0, 0.7749, 0.25], ["W", "8f", 0.1947, 0.4967, 0.7015], ["O", "8f", 0.01, 0.3902, 0.961], ["O", "8f", 0.1493, 0.1068, 0.7021], ["O", "8f", 0.1848, 0.4412, 0.4371], ["O", "8f", 0.1944, 0.1422, 0.1247]]}}, "values": {"volume_Å3_per_atom": 14.02, "density_g_per_cm3": 6.99, "formation_energy_eV_per_atom": -2.761, "band_gap_eV": 0.19, "least_direct_gap_eV": 0.19, "magnetic_order": "antiferromagnetic", "net_spin_moment_μB_per_formula_unit": 0.0, "largest_atomic_spin_moment_μB": 0.84}, "notes_on_the_results": {"notes": ["Relaxed KYbW₂O₈: space group C2/c, 24 atoms in the primitive cell, 14.02 Å³ per atom, 6.99 g/cm³", "Neighbours: K has 12 O at 2.80 to 3.54 Å [2 more O at 3.96 Å]. Yb has 8 O (6 at 2.29 to 2.33 and 2 at 2.85 Å). W has 6 O at 1.82 to 2.39 Å [WO₆ octahedron, uneven bonds, angles 72 to 104°]. O1 has 2 W at 2.00 and 2.16 Å, 1 Yb at 2.32 Å and 1 K at 3.08 Å. O2 has 1 W at 1.82 Å, 1 Yb at 2.29 Å and 2 K at 2.95 and 3.54 Å. O3 has 2 W at 1.82 and 2.39 Å (133° apart) and 2 K at 2.80 and 2.86 Å. O4 has 1 W at 1.86 Å, 2 Yb at 2.33 and 2.85 Å and 1 K at 3.20 Å. The shortest W–W distance is 3.36 Å, Yb–W 3.68 Å, K–W 3.71 Å and K–Yb 3.88 Å.", "DFT ends in this structure both from the starting structure and from a learned potential's guess.", "Formation energy: −2.761 eV per atom, from bcc K (space group Im-3m), fcc Yb (space group Fm-3m), bcc W (space group Im-3m) and O₂ molecules.", "Magnetism: undecided, since the states that were compared may fill their orbitals differently. The results here are for the one that ends lowest, which is antiferromagnetic, with no net moment. Spins are opposed in all of the Yb–Yb pairs at 4.16 Å. The spins form alternating (110) layers, 2.9 to 3.6 Å apart. The moments within atomic spheres, whose radii are about 0.4 of each atom's shortest bond and so grow with it, are Yb ±0.84 μB.", "This is the lowest state found from seven collinear starts. On the structure relaxed from parallel spins, rougher runs with fewer k-points give the states these energies in meV per Yb, by the share of Yb–Yb pairs that are opposed: parallel, 0; this order (all at 4.17 Å and all at 6.10 Å), +1.3; none at 4.17 Å and half at 6.10 Å, +5.1; none at 4.17 Å and all at 6.10 Å, +5.2. With each relaxed and with the full k-points, this state lies 10.3 meV per Yb below parallel spins. The list leaves out the state without moments, which lies at +257.", "In our runs on such 4f spins, the parallel order and the best opposed one mostly lie within a few meV, so a difference this large probably comes from another filling of the 4f orbitals. It isn't counted as a coupling of the spins, and the order is in doubt.", "Band gap (vdW-DF2): 0.19 eV, direct, at a point near k = (0.14, 0.05, −0.14). The conduction bands are as low at Γ, to within 0.01 eV. Here k is in the reciprocal axes of the conventional cell."], "on_the_method": {"caveats": ["In our runs on such 4f spins, the parallel order and the best opposed one mostly lie within a few meV, so a difference this large probably comes from another filling of the 4f orbitals. It isn't counted as a coupling of the spins, and the order is in doubt."]}}, "run_times": {"this_calculation": ["The learned potential PET-MAD, first guess at the structure, which DFT may not use (24 atoms): 14 s on 4 vCPUs (AMD EPYC).", "VASP, vdW-DF2 single point, 11 runs: from 2.4 min (24 atoms, 48 k-points, light settings) to 6.9 h (48 atoms, 24 k-points, spin-polarised, light settings) on 32 vCPUs, summing to 22 h.", "The learned potential PET-OMat, finite-difference Hessian to precondition DFT's relaxation, 4 runs (24 atoms): 10 to 16 s each on 4 vCPUs, summing to 53 s.", "VASP, vdW-DF2 relaxation, 4 runs (24 atoms, spin-polarised): from 2.8 h (144 k-points, 3 steps) to 6.4 h (3×3×3 k-mesh, 12 steps) on 32 vCPUs, summing to 16 h.", "VASP, vdW-DF2 single point with band energies (24 atoms, 60 k-points, bands at 155 k-points, spin-polarised): 3.1 h on 32 vCPUs (AMD EPYC).", "Together these used 1334 vCPU-hours."]}}